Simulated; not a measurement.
{"series": "A molecule breaks one of a surface atom's bonds (the etchant: HF; the proton's relay: none; the surface: α-cristobalite SiO₂(101) with 4.9 single silanols per nm²; the site: 1; the atom's bonds to the solid: 3; the kind of bond: an end group's)", "what_changes": "the atom's end groups", "about": "These values are gathered from the members' own records, and the series may have further members that aren't given here. A pair of members is compared in the methods that have both. The methods disagree on it if two put it in opposite orders, each by more than any stated margin, and it's otherwise too close to tell if one is within that margin. Signs are counted likewise. A percentage is null where the mean size is within the margin. Agreement between methods doesn't show that they're right.", "quantities": [{"quantity": "the barrier from the lowest earlier minimum on the surface to the saddle, in eV", "methods_and_checks": ["Plane-wave PAW DFT on slabs in VASP 6.6.1, with no zero-point terms. A learned potential proposed the structures, r²SCAN+rVV10 converged them, and any other method is a single point on those. Where 17 saddles from the same search were set against experiments, mostly for small molecules on silicon and metals, r²SCAN+rVV10's energy from the gas was off by 0.38 eV on average (70% of their mean size), and too low in 16. Against seven measured activation energies of eliminations from silanes, halodisilanes and germanes in the gas, r²SCAN+rVV10 with zero-point terms was off by 0.18 eV on average (8%), and missed our mark on the changes between like reactions (0.28 eV off, or about 100% of their mean size). On those molecules ωB97M-V (7%) and CCSD(T) (5%) met our marks. The highest step of one atom's removal didn't predict the measured activation energies of eight whole etches of Si and SiO₂, and missed our mark. Three of those, all by halogens or their atoms, had a stage for which no path to a stable product was found, and the other five were off by 0.8 eV on average (about 80%). These checks, and any counts of repeated searches, are from calculations in our DFT code, another code. The quickest 26 of 28 steps that were searched afresh in both codes had the same sort of outcome, though in one a search found only a part of the path. Their r²SCAN+rVV10 barriers and other energies differed by a mean 0.018 eV (under 2%), and by at most 0.05 eV but for two reaction energies (0.13 and 0.28 eV), whose searches probably found different products. The other 2 weren't compared. RPBE has no dispersion term, so can put a state that dispersion binds, as it does a large adsorbed molecule, far too high. The methods' agreement is therefore also counted without it. A value “on a cluster” is a hybrid's on the slab, corrected to the named method on a cluster that is cut from it, and so isn't independent of that hybrid's."]}, {"quantity": "the largest rise on the whole way from the reactants to the products, any desorption included, in eV", "methods_and_checks": ["Plane-wave PAW DFT on slabs in VASP 6.6.1, with no zero-point terms. A learned potential proposed the structures, r²SCAN+rVV10 converged them, and any other method is a single point on those. Where 17 saddles from the same search were set against experiments, mostly for small molecules on silicon and metals, r²SCAN+rVV10's energy from the gas was off by 0.38 eV on average (70% of their mean size), and too low in 16. Against seven measured activation energies of eliminations from silanes, halodisilanes and germanes in the gas, r²SCAN+rVV10 with zero-point terms was off by 0.18 eV on average (8%), and missed our mark on the changes between like reactions (0.28 eV off, or about 100% of their mean size). On those molecules ωB97M-V (7%) and CCSD(T) (5%) met our marks. The highest step of one atom's removal didn't predict the measured activation energies of eight whole etches of Si and SiO₂, and missed our mark. Three of those, all by halogens or their atoms, had a stage for which no path to a stable product was found, and the other five were off by 0.8 eV on average (about 80%). These checks, and any counts of repeated searches, are from calculations in our DFT code, another code. The quickest 26 of 28 steps that were searched afresh in both codes had the same sort of outcome, though in one a search found only a part of the path. Their r²SCAN+rVV10 barriers and other energies differed by a mean 0.018 eV (under 2%), and by at most 0.05 eV but for two reaction energies (0.13 and 0.28 eV), whose searches probably found different products. The other 2 weren't compared. RPBE has no dispersion term, so can put a state that dispersion binds, as it does a large adsorbed molecule, far too high. The methods' agreement is therefore also counted without it. A value “on a cluster” is a hybrid's on the slab, corrected to the named method on a cluster that is cut from it, and so isn't independent of that hybrid's."]}, {"quantity": "the saddle's energy from the gas, in eV", "methods_and_checks": ["Plane-wave PAW DFT on slabs in VASP 6.6.1, with no zero-point terms. A learned potential proposed the structures, r²SCAN+rVV10 converged them, and any other method is a single point on those. Where 17 saddles from the same search were set against experiments, mostly for small molecules on silicon and metals, r²SCAN+rVV10's energy from the gas was off by 0.38 eV on average (70% of their mean size), and too low in 16. Against seven measured activation energies of eliminations from silanes, halodisilanes and germanes in the gas, r²SCAN+rVV10 with zero-point terms was off by 0.18 eV on average (8%), and missed our mark on the changes between like reactions (0.28 eV off, or about 100% of their mean size). On those molecules ωB97M-V (7%) and CCSD(T) (5%) met our marks. The highest step of one atom's removal didn't predict the measured activation energies of eight whole etches of Si and SiO₂, and missed our mark. Three of those, all by halogens or their atoms, had a stage for which no path to a stable product was found, and the other five were off by 0.8 eV on average (about 80%). These checks, and any counts of repeated searches, are from calculations in our DFT code, another code. The quickest 26 of 28 steps that were searched afresh in both codes had the same sort of outcome, though in one a search found only a part of the path. Their r²SCAN+rVV10 barriers and other energies differed by a mean 0.018 eV (under 2%), and by at most 0.05 eV but for two reaction energies (0.13 and 0.28 eV), whose searches probably found different products. The other 2 weren't compared. RPBE has no dispersion term, so can put a state that dispersion binds, as it does a large adsorbed molecule, far too high. The methods' agreement is therefore also counted without it. A value “on a cluster” is a hybrid's on the slab, corrected to the named method on a cluster that is cut from it, and so isn't independent of that hybrid's."], "agreement": {"margin": 0.03, "all methods but CCSD(T) on a cluster and RPBE and ωB97M-V on a cluster": {"on_each_pair's_order": {"agree": 26, "disagree": 0, "too_close_to_tell": 2}}, "all methods": {"on_each_pair's_order": {"agree": 26, "disagree": 1, "too_close_to_tell": 1}}, "HSE06-D3(BJ) against r²SCAN+rVV10": {"on_each_pair's_order": {"agree": 26, "disagree": 0, "too_close_to_tell": 2}, "mean_difference": 0.17, "mean_absolute_difference_as_percent_of_the_mean_size": 17.7}, "rev-vdW-DF2 against r²SCAN+rVV10": {"on_each_pair's_order": {"agree": 26, "disagree": 0, "too_close_to_tell": 2}, "mean_difference": 0.015, "mean_absolute_difference_as_percent_of_the_mean_size": 2.6}, "RPBE against r²SCAN+rVV10": {"on_each_pair's_order": {"agree": 26, "disagree": 1, "too_close_to_tell": 1}, "mean_difference": 0.372, "mean_absolute_difference_as_percent_of_the_mean_size": 38.9}, "ωB97M-V on a cluster against r²SCAN+rVV10": {"on_each_pair's_order": {"agree": 26, "disagree": 0, "too_close_to_tell": 2}, "mean_difference": 0.175, "mean_absolute_difference_as_percent_of_the_mean_size": 18.3}, "CCSD(T) on a cluster against r²SCAN+rVV10": {"on_each_pair's_order": {"agree": 19, "disagree": 0, "too_close_to_tell": 2}, "mean_difference": 0.336, "mean_absolute_difference_as_percent_of_the_mean_size": 31.1}}}, {"quantity": "the adsorption energy, in eV"}, {"quantity": "the reaction energy, in eV", "methods_and_checks": ["Plane-wave PAW DFT on slabs in VASP 6.6.1, with no zero-point terms. A learned potential proposed the structures, r²SCAN+rVV10 converged them, and any other method is a single point on those. Where 17 saddles from the same search were set against experiments, mostly for small molecules on silicon and metals, r²SCAN+rVV10's energy from the gas was off by 0.38 eV on average (70% of their mean size), and too low in 16. Against seven measured activation energies of eliminations from silanes, halodisilanes and germanes in the gas, r²SCAN+rVV10 with zero-point terms was off by 0.18 eV on average (8%), and missed our mark on the changes between like reactions (0.28 eV off, or about 100% of their mean size). On those molecules ωB97M-V (7%) and CCSD(T) (5%) met our marks. The highest step of one atom's removal didn't predict the measured activation energies of eight whole etches of Si and SiO₂, and missed our mark. Three of those, all by halogens or their atoms, had a stage for which no path to a stable product was found, and the other five were off by 0.8 eV on average (about 80%). These checks, and any counts of repeated searches, are from calculations in our DFT code, another code. The quickest 26 of 28 steps that were searched afresh in both codes had the same sort of outcome, though in one a search found only a part of the path. Their r²SCAN+rVV10 barriers and other energies differed by a mean 0.018 eV (under 2%), and by at most 0.05 eV but for two reaction energies (0.13 and 0.28 eV), whose searches probably found different products. The other 2 weren't compared. RPBE has no dispersion term, so can put a state that dispersion binds, as it does a large adsorbed molecule, far too high. The methods' agreement is therefore also counted without it. A value “on a cluster” is a hybrid's on the slab, corrected to the named method on a cluster that is cut from it, and so isn't independent of that hybrid's."], "agreement": {"margin": 0.03, "all methods but CCSD(T) on a cluster and RPBE and ωB97M-V on a cluster": {"on_each_pair's_order": {"agree": 27, "disagree": 0, "too_close_to_tell": 1}}, "all methods": {"on_each_pair's_order": {"agree": 27, "disagree": 0, "too_close_to_tell": 1}}, "HSE06-D3(BJ) against r²SCAN+rVV10": {"on_each_pair's_order": {"agree": 27, "disagree": 0, "too_close_to_tell": 1}, "mean_difference": 0.107, "mean_absolute_difference_as_percent_of_the_mean_size": 11.1}, "rev-vdW-DF2 against r²SCAN+rVV10": {"on_each_pair's_order": {"agree": 28, "disagree": 0}, "mean_difference": 0.106, "mean_absolute_difference_as_percent_of_the_mean_size": 11.0}, "RPBE against r²SCAN+rVV10": {"on_each_pair's_order": {"agree": 28, "disagree": 0}, "mean_difference": -0.0575, "mean_absolute_difference_as_percent_of_the_mean_size": 12.4}, "ωB97M-V on a cluster against r²SCAN+rVV10": {"on_each_pair's_order": {"agree": 14, "disagree": 0, "too_close_to_tell": 1}, "mean_difference": 0.045, "mean_absolute_difference_as_percent_of_the_mean_size": 5.0}, "CCSD(T) on a cluster against r²SCAN+rVV10": {"on_each_pair's_order": {"agree": 9, "disagree": 0, "too_close_to_tell": 1}, "mean_difference": 0.004, "mean_absolute_difference_as_percent_of_the_mean_size": 4.3}}}]}